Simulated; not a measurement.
{"formula": "Ti3Mn4Ge4", "space_group": "Immm", "property": "plasma frequency and Fermi velocity", "method": {"name": "r²SCAN", "program": "The DFT code and BoltzTraP2 26.3.1", "known_error": "In our tests on 28 metals, its plasma frequencies missed the measured ones by 13% in the median and were mostly too high, most of all in the magnets Fe and FeSn, at 1.7 and 2.6 times the measured."}, "notes": ["BoltzTraP2 interpolated the bands from 1483 irreducible k-points. The sums over the Fermi surface are at 300 K, without spin–orbit coupling. The plasma frequency is Drude's, unscreened. All electrons are taken to have one mean free path λ, which isn't calculated. Correlations that make electrons heavier are left out.", "These are the figures of the magnetic order that is given, and can change much with that order.", "The remaining notes are on the crystal's structure and ground state.", "r²SCAN can give a metal moments that are too large, or that the real one lacks, and can choose the wrong order."], "caution": "The crystal's structure or ground state is in some doubt; see the notes after the results.", "structure": {"cell": {"a": 3.646, "b": 6.996, "c": 13.075}, "sites": [["Ti", "2a", 0, 0, 0], ["Ti", "4j", 0.5, 0, 0.3809], ["Mn", "8l", 0, 0.3, 0.3259], ["Ge", "4h", 0, 0.1948, 0.5], ["Ge", "4i", 0, 0, 0.2266]], "relaxed_in": "r²SCAN", "starting_structure": "a calculated one from the Alexandria database"}, "values": {"plasma_frequency_eV": 2.3, "rms_fermi_velocity_1e5_m_per_s": 2.41, "resistivity_times_mean_free_path_1e-16_ohm_m2": 24.4, "lowest_plasma_frequency_eV": 1.61, "highest_plasma_frequency_eV": 2.88, "resistivity_times_mean_free_path_along_best_axis_1e-16_ohm_m2": 16.4, "resistivity_times_mean_free_path_along_worst_axis_1e-16_ohm_m2": 43.7, "spin_polarisation_of_current_percent": 13}, "ground_state": {"method": "r²SCAN", "program": "dft", "energy_above_hull_meV_per_atom": 128, "magnetic_order": "ferrimagnetic", "kind_of_order_is_decided_in_this_method": false}, "notes_on_the_results": {"notes": ["The plasma frequency is 2.88 eV along a, 2.24 along b and 1.61 along c, with a root mean square of 2.30.", "The resistivity times λ is 16.4 × 10⁻¹⁶ Ω m² along a, 25.4 along b and 43.7 along c, with a harmonic mean of 24.4.", "The mean plasma frequency is 1.73 eV for the majority spin and 1.52 eV for the minority spin, which add in squares. In these sums the two spins have 0.27 and 0.26 states per eV and atom, with root-mean-square velocities of 2.55 and 2.26 × 10⁵ m/s. With one relaxation time, the current's spin polarisation is 13%, in favour of the majority spin.", "The remaining notes are on the crystal's structure and ground state.", "The magnetic order is undecided, since the lowest states are too close to rank with confidence."]}, "run_times": {"this_property": ["r²SCAN single point with band energies, 9 runs (11 atoms, 768 k-points, spin-polarised): from 30 s (bands at 98 k-points) to 1.7 min (bands at 320 k-points) on 16 vCPUs, summing to 10 min.", "BoltzTraP2, band interpolation and Boltzmann transport, 4 runs (11 atoms, 15 bands): from 6 s (98 irreducible k-points) to 15 s (1,483 irreducible k-points) on 4 vCPUs (Intel Xeon), summing to 33 s.", "Together these used 2.8 vCPU-hours."]}}